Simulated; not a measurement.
{"material": "amorphous SiO₂/largely crystalline HfO₂ with an oxide layer of 75% Pb and 25% V", "family": "dipole layers between amorphous silica and largely crystalline hafnia", "design": {"dopant": "Pb", "codopant": "V", "share": 25}, "added_cations_1e14_per_cm2": {"Pb": 5.44, "V": 1.81}, "method": "Learned potentials made this structure. NEP89 quenched the two films, and PET-MAD relaxed them, and then, with every mass set to 25 u, melted the middle of the stack at 5000 K, held it at 3200 K for 4.5 ps, cooled it to 1400 K in 9 ps and then to 100 K, and relaxed it. r²SCAN at 500 eV (PAW, Γ point, dipole correction) then relaxed it for up to 12 steps, towards 0.12 eV/Å. Atoms tagged 0 stayed where the potentials put them, and those tagged 2 moved as one body. The undoped stacks' and crystalline oxides' values were calculated beforehand in the DFT code, with the same PAW files. A threshold shift is the vacuum step of a blank, which is the same stack with a layer of HfO₂, less this stack's.", "check_against_measurements": "This method missed its check: for six elements, differences between mean shifts were 0.32 V off, where 0.25 was allowed and predicting no change gives 0.44. That supports a large change's direction, and not its size. The other quantities are unchecked. No measured shift was compared for Pb. No measured shift was compared for V.", "limits": "There is no silicon channel, gate metal or fixed charge, and the layer was put at the interface by hand. The potentials have no explicit long-range electrostatics. PET-MAD's energies favour large dipoles more than r²SCAN's do, so it probably exaggerates differences between layers. The slab's free faces can set its gap. The melt's height is fixed by an assumed volume for each oxide, which the added thickness mostly repeats.", "note": "This is one small glass. Its step scatters from glass to glass by 0.6 to 1.2 V, depending on the layer, so only the mean of many is a prediction. A state's shares are as the DFT code divides it among the atoms, and another division would give other shares.", "zero_of_the_shifts": "The blank only adds HfO₂ to HfO₂, which should shift nothing, yet its vacuum step lies 0.26 ± 0.05 V from that of the stack with no layer, for an unknown cause. So the zero of these shifts is unsure by about that much, and those from the blank were mostly more negative than the measured ones.", "threshold_shift_of_all_cells_V": {"mean": -0.784, "standard_error": 0.07, "cells": 127, "mean_from_the_stack_with_no_layer": -0.523}, "r2SCAN": {"vacuum_step_hafnia_less_silica_eV": -1.103, "slab_gap_eV": 2.761, "highest_filled_state_shares": {"O": 0.82, "Si": 0.0, "Hf": 0.03, "V": 0.01, "Pb": 0.14}, "lowest_empty_state_shares": {"O": 0.28, "Si": 0.0, "Hf": 0.02, "V": 0.66, "Pb": 0.03}, "threshold_shift_V": -0.188, "largest_force_left_eV_per_angstrom": 0.096, "dopants": {"Pb": {"effective_coordination_number": 3.5, "oxygen_bond_angstrom": 2.349, "share_of_its_oxygens_on_Si": 0.1, "share_of_its_oxygens_on_Hf": 0.8}, "V": {"effective_coordination_number": 3.87, "oxygen_bond_angstrom": 1.715, "share_of_its_oxygens_on_Si": 0.12, "share_of_its_oxygens_on_Hf": 0.62}}, "Si_O_Si_bridges": 45, "oxygens_on_one_Si": 6, "O_O_bonds": 0}, "structure_from_the_learned_potentials": {"cell_angstrom": [10.5, 10.5, 30.0], "elements": "O Si O Si O O O Si Si Si Si O O O O O O O Si O O O O O O O O Si Si O O O Si Si Si Si O O O O O Si O Si Si O O Si O O O Si Si Si O O Si O O O O O O O O O O Si Si O O Si O O O Hf Hf O O O O Hf Hf O O Hf O O O Hf Hf O Hf O O O O O O Hf Hf Hf O Hf Hf O O O O O O O O O Hf Hf Hf O O O O Hf Hf O O O Hf O O Hf O Hf Hf O Hf O O O O Hf O O O O V Pb O O O Pb Pb O O O O O O Pb O O Pb V Pb", "tags": "0001110010001000011100110010001011000011000011100001111111001111101111101221112211222212211111211122221112111111111222212222221111212121221222221111111111111111111", "positions_angstrom": [[5.39, 8.342, 5.937], [2.246, 3.444, 6.021], [2.34, 6.485, 8.005], [2.403, 8.971, 11.575], [9.145, 5.139, 10.833], [6.267, 8.678, 13.062], [1.194, 2.421, 5.303], [0.856, 8.887, 6.519], [7.871, 4.336, 10.172], [4.861, 2.137, 6.635], [2.404, 6.354, 6.376], [0.125, 1.775, 7.628], [9.617, 9.49, 10.52], [1.341, 10.381, 6.082], [5.27, 7.155, 8.252], [6.27, 3.005, 6.647], [5.158, 4.375, 8.496], [3.297, 3.636, 10.063], [1.607, 1.301, 11.317], [5.079, 6.617, 11.953], [3.773, 2.955, 5.728], [7.704, 4.504, 8.531], [9.024, 9.61, 13.163], [6.416, 5.083, 13.674], [3.962, 6.274, 6.007], [1.108, 8.76, 8.117], [2.449, 8.062, 10.237], [6.443, 4.4, 7.5], [5.823, 9.786, 6.55], [7.312, 9.922, 5.962], [7.351, 0.275, 10.387], [1.628, 7.661, 5.781], [5.579, 5.151, 12.311], [6.974, 1.727, 10.972], [0.986, 2.712, 8.608], [5.941, 8.342, 9.108], [6.418, 5.698, 6.508], [5.719, 9.681, 8.179], [2.619, 0.05, 11.271], [0.944, 8.829, 12.293], [4.353, 1.982, 8.186], [0.433, 1.247, 6.125], [5.031, 0.62, 6.077], [8.786, 10.09, 6.514], [10.125, 9.783, 12.038], [5.241, 8.685, 10.517], [3.616, 8.612, 12.578], [1.553, 7.498, 9.018], [9.752, 8.802, 6.251], [9.444, 0.815, 5.662], [1.853, 4.984, 5.686], [2.783, 3.931, 11.566], [0.197, 5.136, 10.305], [5.122, 8.199, 12.064], [0.235, 0.825, 12.06], [2.223, 2.525, 12.196], [6.628, 1.827, 14.186], [5.554, 2.292, 10.408], [0.121, 3.906, 9.255], [8.699, 10.322, 8.13], [7.549, 8.299, 9.377], [6.548, 4.752, 11.031], [4.096, 4.392, 12.386], [0.367, 6.6, 9.65], [1.421, 1.734, 9.795], [2.088, 3.343, 7.62], [1.432, 4.882, 11.382], [8.318, 9.739, 9.588], [4.617, 3.079, 9.331], [8.123, 2.757, 10.467], [6.983, 1.72, 12.592], [5.295, 6.881, 6.65], [0.904, 0.591, 20.999], [7.695, 0.581, 24.693], [7.367, 9.331, 22.88], [4.53, 5.759, 20.62], [7.582, 9.14, 14.484], [0.76, 7.562, 21.078], [10.136, 0.586, 24.642], [4.838, 9.337, 22.683], [4.702, 3.607, 16.735], [9.45, 6.624, 16.806], [1.005, 4.08, 23.168], [2.444, 4.079, 24.695], [4.886, 7.585, 24.641], [8.841, 5.831, 24.268], [0.331, 4.11, 20.94], [7.695, 4.08, 24.697], [2.118, 2.33, 22.88], [10.094, 2.221, 20.512], [10.179, 9.292, 20.548], [0.98, 2.171, 19.045], [7.193, 6.998, 19.52], [8.534, 2.314, 19.228], [2.445, 0.58, 24.694], [6.554, 1.152, 17.791], [8.998, 10.092, 15.941], [7.76, 7.064, 17.626], [7.367, 2.332, 22.881], [3.59, 5.83, 24.269], [3.59, 9.329, 24.268], [6.255, 4.082, 23.17], [1.155, 9.342, 19.076], [10.032, 5.962, 20.485], [4.712, 9.25, 20.46], [2.117, 9.331, 22.88], [3.662, 2.072, 18.85], [5.485, 5.998, 18.937], [3.323, 4.175, 20.4], [9.186, 4.809, 16.174], [0.234, 8.258, 16.619], [5.817, 4.01, 21.031], [6.064, 0.805, 20.859], [9.182, 9.89, 18.612], [4.591, 2.43, 20.625], [1.004, 0.581, 23.169], [8.841, 2.331, 24.27], [10.136, 4.086, 24.639], [10.09, 2.338, 22.684], [5.97, 7.563, 21.095], [7.696, 7.58, 24.694], [1.005, 7.581, 23.166], [8.84, 9.33, 24.269], [2.445, 7.579, 24.692], [10.089, 9.34, 22.683], [10.089, 5.84, 22.683], [7.553, 0.499, 19.471], [6.304, 9.265, 19.059], [8.91, 0.444, 20.942], [2.259, 0.577, 19.301], [2.117, 5.829, 22.88], [5.369, 10.179, 17.189], [6.255, 7.581, 23.168], [3.822, 9.733, 18.507], [6.254, 0.58, 23.168], [5.97, 8.7, 16.045], [7.368, 5.83, 22.882], [10.136, 7.586, 24.639], [3.533, 7.592, 20.336], [3.59, 2.33, 24.27], [4.84, 2.336, 22.686], [4.885, 4.085, 24.641], [4.886, 0.582, 24.64], [4.839, 5.839, 22.685], [10.136, 9.819, 17.1], [6.152, 6.479, 15.976], [8.274, 7.308, 15.103], [5.092, 2.44, 14.226], [8.237, 5.374, 19.91], [7.454, 3.429, 17.454], [1.887, 0.643, 14.893], [6.584, 0.393, 14.903], [3.538, 0.454, 20.841], [2.462, 2.836, 15.322], [0.943, 0.442, 16.891], [8.799, 7.842, 20.446], [7.645, 2.788, 14.994], [2.237, 7.578, 18.385], [3.968, 0.808, 16.154], [0.118, 6.246, 18.535], [2.307, 3.841, 18.342], [4.094, 2.527, 15.656], [8.64, 4.512, 13.969]]}, "structure_after_r2SCAN": {"cell_angstrom": [10.5, 10.5, 30.0], "elements": "O Si O Si O O O Si Si Si Si O O O O O O O Si O O O O O O O O Si Si O O O Si Si Si Si O O O O O Si O Si Si O O Si O O O Si Si Si O O Si O O O O O O O O O O Si Si O O Si O O O Hf Hf O O O O Hf Hf O O Hf O O O Hf Hf O Hf O O O O O O Hf Hf Hf O Hf Hf O O O O O O O O O Hf Hf Hf O O O O Hf Hf O O O Hf O O Hf O Hf Hf O Hf O O O O Hf O O O O V Pb O O O Pb Pb O O O O O O Pb O O Pb V Pb", "tags": "0001110010001000011100110010001011000011000011100001111111001111101111101221112211222212211111211122221112111111111222212222221111212121221222221111111111111111111", "positions_angstrom": [[5.39, 8.342, 5.937], [2.246, 3.444, 6.021], [2.34, 6.485, 8.005], [2.395, 8.948, 11.576], [9.129, 5.138, 10.818], [6.268, 8.513, 12.987], [1.194, 2.421, 5.303], [0.856, 8.887, 6.519], [7.868, 4.317, 10.163], [4.861, 2.137, 6.635], [2.404, 6.354, 6.376], [0.125, 1.775, 7.628], [9.64, 9.428, 10.473], [1.341, 10.381, 6.082], [5.27, 7.155, 8.252], [6.27, 3.005, 6.647], [5.158, 4.375, 8.496], [3.289, 3.61, 10.056], [1.573, 1.271, 11.297], [4.995, 6.545, 11.831], [3.773, 2.955, 5.728], [7.704, 4.504, 8.531], [8.988, 9.518, 13.093], [6.346, 5.05, 13.63], [3.962, 6.274, 6.007], [1.108, 8.76, 8.117], [2.452, 8.055, 10.231], [6.443, 4.4, 7.5], [5.823, 9.786, 6.55], [7.312, 9.922, 5.962], [7.367, 0.244, 10.363], [1.628, 7.661, 5.781], [5.527, 5.106, 12.261], [6.984, 1.699, 10.926], [0.986, 2.712, 8.608], [5.941, 8.342, 9.108], [6.418, 5.698, 6.508], [5.719, 9.681, 8.179], [2.604, 0.032, 11.295], [0.936, 8.788, 12.287], [4.353, 1.982, 8.186], [0.433, 1.247, 6.125], [5.031, 0.62, 6.077], [8.786, 10.09, 6.514], [10.107, 9.721, 12.002], [5.22, 8.683, 10.5], [3.606, 8.563, 12.57], [1.553, 7.498, 9.018], [9.752, 8.802, 6.251], [9.444, 0.815, 5.662], [1.853, 4.984, 5.686], [2.745, 3.902, 11.55], [0.182, 5.139, 10.299], [5.086, 8.12, 12.012], [0.199, 0.772, 12.018], [2.159, 2.506, 12.169], [6.529, 1.694, 14.098], [5.564, 2.273, 10.38], [0.121, 3.906, 9.255], [8.699, 10.322, 8.13], [7.546, 8.278, 9.365], [6.533, 4.705, 11.013], [4.053, 4.342, 12.382], [0.362, 6.602, 9.644], [1.422, 1.706, 9.773], [2.088, 3.343, 7.62], [1.416, 4.877, 11.371], [8.33, 9.707, 9.572], [4.618, 3.074, 9.328], [8.134, 2.738, 10.44], [6.981, 1.67, 12.535], [5.295, 6.881, 6.65], [0.637, 0.403, 20.776], [7.404, 0.396, 24.49], [7.076, 9.146, 22.677], [4.261, 5.562, 20.41], [7.546, 9.006, 14.414], [0.492, 7.377, 20.887], [9.845, 0.401, 24.439], [4.548, 9.152, 22.481], [4.576, 3.395, 16.581], [9.28, 6.443, 16.646], [0.714, 3.896, 22.966], [2.154, 3.894, 24.492], [4.595, 7.4, 24.439], [8.55, 5.646, 24.066], [0.077, 3.924, 20.763], [7.404, 3.896, 24.494], [1.827, 2.146, 22.678], [9.844, 2.042, 20.328], [9.933, 9.097, 20.361], [0.728, 2.018, 18.859], [6.945, 6.791, 19.34], [8.289, 2.124, 19.058], [2.154, 0.395, 24.492], [6.322, 0.995, 17.619], [8.991, 10.014, 15.799], [7.556, 6.777, 17.453], [7.076, 2.147, 22.678], [3.299, 5.645, 24.067], [3.3, 9.144, 24.066], [5.964, 3.897, 22.967], [0.91, 9.118, 18.883], [9.779, 5.768, 20.302], [4.442, 9.063, 20.252], [1.826, 9.146, 22.677], [3.402, 1.875, 18.622], [5.22, 5.839, 18.722], [3.04, 4.001, 20.152], [9.129, 4.638, 15.997], [0.083, 8.075, 16.493], [5.523, 3.823, 20.822], [5.791, 0.627, 20.654], [8.978, 9.718, 18.425], [4.303, 2.232, 20.417], [0.713, 0.396, 22.966], [8.55, 2.146, 24.067], [9.845, 3.901, 24.436], [9.799, 2.153, 22.482], [5.706, 7.373, 20.891], [7.405, 7.396, 24.491], [0.714, 7.396, 22.964], [8.55, 9.146, 24.066], [2.154, 7.394, 24.49], [9.798, 9.155, 22.48], [9.798, 5.655, 22.48], [7.314, 0.315, 19.306], [6.082, 9.082, 18.868], [8.644, 0.253, 20.77], [1.984, 0.393, 19.058], [1.826, 5.644, 22.677], [5.19, 9.988, 17.041], [5.964, 7.396, 22.966], [3.596, 9.536, 18.304], [5.963, 0.395, 22.965], [5.918, 8.557, 15.904], [7.077, 5.645, 22.68], [9.845, 7.401, 24.436], [3.263, 7.406, 20.148], [3.299, 2.145, 24.068], [4.549, 2.152, 22.483], [4.594, 3.9, 24.438], [4.595, 0.397, 24.438], [4.548, 5.654, 22.482], [10.058, 9.648, 17.007], [5.927, 6.326, 15.851], [8.208, 7.172, 14.984], [4.98, 2.271, 14.075], [7.979, 5.173, 19.753], [7.248, 3.28, 17.327], [1.733, 0.469, 14.796], [6.508, 0.247, 14.773], [3.262, 0.263, 20.618], [2.326, 2.666, 15.18], [0.936, 0.237, 16.865], [8.548, 7.664, 20.216], [7.493, 2.671, 14.943], [2.03, 7.365, 18.179], [3.834, 0.606, 15.935], [-0.064, 6.039, 18.38], [2.038, 3.661, 18.091], [3.961, 2.342, 15.492], [8.547, 4.338, 13.858]]}, "run_times": ["melt and quench of 2 cells with the learned potential PET-MAD, 64 runs (163 atoms): 3,244 to 5,828 s each on 4 vCPUs (AMD EPYC, Intel Xeon).", "r²SCAN relaxation, 127 runs (163 atoms): 108 to 819 s each on 16 vCPUs (AMD EPYC, Intel Xeon).", "HSE06 single point, 4 runs (163 atoms): 756 to 891 s each on 16 vCPUs (AMD EPYC)."]}